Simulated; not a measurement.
{"formula": "Sr4MgTi3O12", "space_group": "Im-3m", "property": "electric field gradients and quadrupole couplings", "method": {"name": "r²SCAN", "program": "dft", "known_error": "In our tests on 74 crystals, none a known magnet or with a U, 83 quadrupole couplings lay typically 10% from the measured ones, but small ones can be far off, and in four salts with nearly degenerate d orbitals Fe's Mössbauer splittings were mostly 1.6 to 3 times too large."}, "notes": ["The gradients are for atoms at rest. Vzz is the tensor's principal value of largest size. A coupling is the size of eQVzz/h, for the isotope's tabulated quadrupole moment Q (Stone, IAEA, INDC(NDS)-0833, 2021). A site's number counts its element's sites in the structure's order.", "The gradients are those of the magnetic state, whose order, uneven filling of the orbitals or slight distortion can give a site a gradient or an asymmetry that the structure's symmetry forbids. Where it makes a site's atoms differ, the largest is given. An NQR line leaves out the hyperfine field of that order, which would split it.", "The remaining notes are on the crystal's structure and ground state.", "r²SCAN can give a metal moments that are too large, or that the real one lacks, and can choose the wrong order."], "caution": "Some of these results are doubtful; see the notes after them.", "structure": {"cell": {"a": 7.869}, "sites": [["Sr", "8c", 0.25, 0.25, 0.25], ["Mg", "2a", 0, 0, 0], ["Ti", "6b", 0, 0.5, 0.5], ["O", "12d", 0.25, 0, 0.5], ["O", "12e", 0.2584, 0, 0]], "relaxed_in": "r²SCAN", "starting_structure": "a calculated one from the Alexandria database"}, "values": {"sites": {"Sr": {"Vzz_1e21_V_per_m2": -0.84, "asymmetry": 0.0, "isotope": "87Sr", "quadrupole_coupling_size_MHz": 6.21, "highest_NQR_line_MHz": 1.03}, "Mg": {"Vzz_1e21_V_per_m2": 0.0}, "Ti": {"Vzz_1e21_V_per_m2": -5.75, "asymmetry": 0.0, "Vzz_axis": "along ⟨100⟩ (towards a neighbouring O)", "isotope": "49Ti", "quadrupole_coupling_size_MHz": 34.3, "highest_NQR_line_MHz": 7.36}, "O1": {"Vzz_1e21_V_per_m2": -0.37, "asymmetry": 0.0, "isotope": "17O", "quadrupole_coupling_size_MHz": 0.23, "highest_NQR_line_MHz": 0.069}, "O2": {"Vzz_1e21_V_per_m2": -3.44, "asymmetry": 0.0, "isotope": "17O", "quadrupole_coupling_size_MHz": 2.13, "highest_NQR_line_MHz": 0.638}}}, "ground_state": {"method": "r²SCAN", "program": "dft", "energy_above_hull_meV_per_atom": 81, "magnetic_order": "ferromagnetic", "kind_of_order_is_decided_in_this_method": false}, "notes_on_the_results": {"notes": ["Among the atoms of Ti, Vzz lies along 3 different directions.", "At Sr, O1 and O2, a coarser mesh of k-points may change the gradient by up to a quarter, or by 0.04 × 10²¹ V/m² where it is small.", "The remaining notes are on the crystal's structure and ground state.", "The magnetic order is undecided, since a rougher run with opposed spins, which are slight within the atomic spheres, ended near or below parallel spins and wasn't followed up.", "The ground state's Fermi level lies about 0.4 eV below a gap of about 2.8 eV, with 2 holes between them for every 20 atoms. The crystal's carriers and moments are those of holes in its anions' p bands. A functional without exact exchange spreads such holes too far, and so can a hybrid on the same symmetric structure. A real crystal would probably trap them, on single anions or in bonds between two, and not be a magnetic metal."]}, "run_times": {"this_property": ["r²SCAN single point with electric field gradients, 2 runs (20 atoms, spin-polarised): 22 s (8×8×8 k-mesh) and 26 s (10×10×10 k-mesh) on 16 vCPUs (AMD EPYC)."]}}